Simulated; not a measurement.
{"formula": "Na2PbI4", "space_group": "Cmmm", "property": "spin–orbit splittings at the band edges", "method": {"name": "r²SCAN with spin–orbit coupling", "program": "dft", "known_error": "In our tests on 11 semiconductors with no atom heavier than tellurium, r²SCAN's split-off energies were typically 5% under the measured ones (in Carrier and Wei, arXiv:cond-mat/0403409), while its gaps are usually too narrow, and its spin splittings have had only one test against measurement (Sakano et al., arXiv:1205.3005)."}, "notes": ["The bands, and so the gap, were made self-consistent with spin–orbit coupling, with no atom moved.", "The crystal has an inversion, which with time reversal keeps every level twofold, so no band's spins are split.", "Coordinates of k are in the reciprocal axes of the conventional cell.", "The remaining notes are on the crystal's structure and ground state.", "Without spin–orbit coupling, the gap in r²SCAN+rVV10 of a halide of Tl or Pb is typically about 10% too narrow.", "With spin–orbit coupling a gap in r²SCAN+rVV10 is usually too narrow, so it needn't be nearer the real one than the gap without."], "values": {"r²SCAN_gap_without_the_coupling_eV": 3.23, "r²SCAN_gap_with_the_coupling_eV": 2.56, "valence_top_at": "zone-boundary point k = (0, 0, 0.5)", "conduction_bottom_at": "Γ", "valence_spin_splitting_meV": 0, "valence_spin_splitting_coefficient_α_eV_Å": 0, "conduction_spin_splitting_meV": 0, "conduction_spin_splitting_coefficient_α_eV_Å": 0}, "structure": {"cell": {"a": 8.981, "b": 12.824, "c": 4.543}, "sites": [["Na", "4e", 0.25, 0.25, 0], ["Pb", "2c", 0.5, 0, 0.5], ["I", "4g", 0.2434, 0, 0], ["I", "4j", 0, 0.2481, 0.5]], "relaxed_in": "r²SCAN+rVV10", "starting_structure": "a calculated one from the Alexandria database"}, "ground_state": {"method": "r²SCAN+rVV10", "program": "dft", "energy_above_hull_meV_per_atom": 2, "magnetic_order": "none"}, "notes_on_the_results": {"notes": ["Without the coupling, the conduction edge at the zone-boundary point k = (0.5, 0.5, 0) has three levels within 1.03 eV. With it, the second pair of levels there lies 1.39 eV higher than the first, and the third 1.94 eV higher. The closest fit to one threefold level has a split-off energy of 1.42 eV. That doesn't count as a value, since levels so far apart may be unrelated, and fit by chance.", "Without the coupling, the valence edge isn't a threefold level that lies clear of the other bands, so it gets no split-off energy."]}, "run_times": {"this_property": ["r²SCAN single point, 2 runs (7 atoms): 7 s (32 k-points) and 9 s (144 k-points) on 4 vCPUs (Intel Xeon).", "r²SCAN single point with band energies, 2 runs (7 atoms, 32 k-points): 7 s (bands at 25 k-points) and 9 s (bands at 64 k-points) on 4 vCPUs (AMD EPYC).", "r²SCAN+SOC single point with band energies (7 atoms, 32 k-points, with a search for the band edges over many further k-points): 7 s on 16 vCPUs (AMD EPYC).", "Together these used 4.0 vCPU-minutes."]}}